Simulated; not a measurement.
{"material": "AlN with Sc on 16.7% of the cation sites, as a (0001) film at -3% biaxial strain", "wanted": "its permittivity, stiffness and piezoelectric constants", "series": ["AlN with n Sc on cation sites, in a cell of 48 formula units, as a film at -3% strain: the number n changes", "AlN with 8 Sc on cation sites, in a cell of 48 formula units, as a film: the strain changes", "AlN with 8 X on cation sites, in a cell of 48 formula units, as a film at -3% strain: the element X changes"], "method": "Plane-wave PAW DFT in our DFT code, at 0 K, in a neutral periodic cell of 48 formula units, Al40Sc8N48, with a smooth cutoff centred at 570 eV (510 in HSE06). Structures were searched with the learned potential PET-MAD, and relaxed on the forces of r²SCAN+rVV10. The cations are in one fixed quasi-random arrangement. The film is a bulk cell with no surfaces, whose plane is held at this strain from the same composition's stress-free wurtzite phase (positive is tensile). Its height is free. Values in r²SCAN, PBEsol and LDA are each relaxed again in that functional, on its own lattice. Gaps are between the last filled and the first empty level on four k-points that include Γ, after a search for lower electronic states, and HSE06's are on the r²SCAN+rVV10 structures. Optical permittivities and Born charges are by perturbation theory, on k-points that our DFT code refines. The ions' harmonic response, the stiffness and the Berry phases are by finite differences on the k-point (¼, ¼, ¼).", "definitions": "Permittivities are relative and at fixed strain, stiffnesses are at fixed field, and piezoelectric constants are the proper ones. All are those of one domain, with no part from moving walls, hopping defects or a change of phase. Axis 3 is c, from a cation to the anion that it bonds along c, and the tensors are averaged about it. d33f = e33/C33 and e31f = e31 − e33·C13/C33 are a clamped film's, kt² = e33²/(e33² + ε₀·ε33·C33), and the sound speed is the longitudinal one at open circuit. Stiffnesses are the slopes of the stress in the strained state, and C13 is that of σ3. The effective polar frequency is that at which one vibration with all the Born charges' strength would give the ions' part of the permittivity. The shifts are means along axis 3, for a field or a strain along it, and linearity is tested only there. Coordinations are Hoppe's effective ones.", "known_errors": ["Mean errors of r²SCAN+rVV10 against measurements at room temperature, with marks that were set beforehand: undoped wurtzites' stiffness, 5% on 15 values (mark 10%); undoped wurtzites' piezoelectric constants, 17% on 6 values (mark 20%); undoped wurtzites' static permittivity, 8% on 5 values (mark 15%); AlScN's stiffness, 5% on 14 values (mark 10%) and 8% on 6 changes with doping (mark 50%); AlScN's piezoelectric constants e, 10% on 11 values (mark 20%) and 22% on 2 changes with doping (mark 50%); AlScN's piezoelectric constants d, 13% on 7 values (mark 30%); d33 in wurtzite alloys other than AlScN, 57% on 4 values (mark 30%), which misses; their gain in d33, 37% on 6 changes with doping (mark 50%); AlN alloys' coupling, 36% on 7 values (mark 30%) and 65% on 2 changes with doping (mark 50%), which misses; AlN alloys' sound speed, 6% on 5 values (mark 7%) and 20% on 3 changes with doping (mark 50%); AlN alloys' static permittivity, 19% on 8 values (mark 20%); wurtzites' optical permittivity, 12% on 11 values (mark 10%) and 37% on 5 changes with doping (mark 50%), which misses.", "For AlN and its alloys alone, the sizes were off by these amounts: static permittivity −35 to +15% (9 values); constants e −13 to +24% (14 values); constants d −22 to +28% (9 values); coupling −4 to +94% (7 values); stiffness −16 to +14% (19 values); optical permittivity −6 to −3% (3 values).", "Most alloys' measured values are films' or resonators', and laboratories differ by up to about half, so that error may not all be the method's. Strained films, GaN's piezoelectric constants and hosts other than AlN, GaN and ZnO weren't checked against measurements.", "Against denser k-meshes, in three alloys, the semilocal permittivities, stiffnesses and e33 moved by 0.2% at most, and the shears' e by under 2%.", "In 8 polar cells VASP, along our DFT code's patterns of shifts, differed on average by 12.6% in the ions' part of ε33, 1.2% in e33 and 0.3% in C33.", "In 12 nitride alloys, the standard deviation between two or three quasi-random arrangements was 0 to 8% in e33, 1 to 12% in d33f and 0 to 5% in ε33."], "phases": {"wurtzite": {"static_permittivity_33": {"r²SCAN+rVV10": 9.88, "r²SCAN": 9.92, "PBEsol": 10.5, "LDA": 10.27}, "static_permittivity_11": {"r²SCAN+rVV10": 8.31, "r²SCAN": 8.33, "PBEsol": 8.86, "LDA": 8.69}, "optical_permittivity_33": {"r²SCAN+rVV10": 4.79, "r²SCAN": 4.77, "PBEsol": 5.22, "LDA": 5.15}, "optical_permittivity_11": {"r²SCAN+rVV10": 4.56, "r²SCAN": 4.55, "PBEsol": 4.96, "LDA": 4.9}, "e33_C_per_m2": {"r²SCAN+rVV10": 1.22, "r²SCAN": 1.17, "PBEsol": 1.25, "LDA": 1.33}, "e31_C_per_m2": {"r²SCAN+rVV10": -0.79, "r²SCAN": -0.77, "PBEsol": -0.8, "LDA": -0.82}, "e15_C_per_m2": {"r²SCAN+rVV10": -0.52, "r²SCAN": -0.5, "PBEsol": -0.53, "LDA": -0.55}, "d33f_pm_per_V": {"r²SCAN+rVV10": 3.27, "r²SCAN": 3.14, "PBEsol": 3.63, "LDA": 3.69}, "e31f_C_per_m2": {"r²SCAN+rVV10": -1.22, "r²SCAN": -1.18, "PBEsol": -1.27, "LDA": -1.34}, "thickness_coupling_kt2_percent": {"r²SCAN+rVV10": 4.3, "r²SCAN": 4.0, "PBEsol": 4.7, "LDA": 5.1}, "C33_GPa": {"r²SCAN+rVV10": 372, "r²SCAN": 371, "PBEsol": 346, "LDA": 360}, "C11_GPa": {"r²SCAN+rVV10": 394, "r²SCAN": 393, "PBEsol": 366, "LDA": 382}, "C12_GPa": {"r²SCAN+rVV10": 180, "r²SCAN": 177, "PBEsol": 173, "LDA": 182}, "C13_GPa": {"r²SCAN+rVV10": 132, "r²SCAN": 130, "PBEsol": 130, "LDA": 138}, "C44_GPa": {"r²SCAN+rVV10": 91, "r²SCAN": 92, "PBEsol": 82, "LDA": 85}, "sound_speed_along_c_km_per_s": {"r²SCAN+rVV10": 10.6, "r²SCAN": 10.59, "PBEsol": 10.27, "LDA": 10.38}, "gap_eV": {"r²SCAN+rVV10": 4.49, "r²SCAN": 4.52, "PBEsol": 3.98, "LDA": 3.98, "HSE06": 5.39}, "lattice_constants_A": {"r²SCAN+rVV10": [3.085, 5.119], "r²SCAN": [3.088, 5.125], "PBEsol": [3.092, 5.127], "LDA": [3.068, 5.085]}, "what_explains_them_in_r²SCAN+rVV10": {"c_over_a": 1.659, "mean_u": 0.376, "least_and_most_buckling_of_a_column_A": [0.45, 0.7], "volume_per_cation_site_A3": 21.09, "density_g_per_cm3": 3.463, "by_element": {"Al": {"coordination": 4.0, "bond_A": 1.873, "bader_charge_e": 2.5, "born_charge_11_33_e": [2.57, 2.69], "shift_against_N_pm_per_MV_per_cm": 0.2, "shift_against_N_pm_per_percent_of_strain": 0.66}, "Sc": {"coordination": 4.0, "bond_A": 2.036, "bader_charge_e": 1.87, "born_charge_11_33_e": [3.03, 3.15], "shift_against_N_pm_per_MV_per_cm": 0.28, "shift_against_N_pm_per_percent_of_strain": 2.05}, "N": {"coordination": 3.9, "bond_A": 1.89, "bader_charge_e": -2.39, "born_charge_11_33_e": [-2.64, -2.76]}}, "mean_stress_in_the_plane_GPa": -13.1, "effective_polar_frequency_11_33_per_cm": [678, 608], "ions'_part_of_the_permittivity_33": {"linear": 5.09, "between fields of ±1 MV/cm": 5.09}, "with_the_ions_clamped": {"e33_C_per_m2": -0.67, "C33_GPa": 471}, "ions'_part_of_e33_C_per_m2": {"linear": 1.88, "between strains of ±0.5%": 1.88}}}}, "changes": {"from": "AlN with Sc on 16.7% of the cation sites, as a (0001) film at 0% biaxial strain", "the wurtzite phase's static permittivity along c": {"r²SCAN+rVV10": -1.04, "r²SCAN": -1.02, "PBEsol": -1.16, "LDA": -1.15, "methods_agree_on_the_sign": "yes"}, "the wurtzite phase's e33, in C/m²": {"r²SCAN+rVV10": -0.77, "r²SCAN": -0.76, "PBEsol": -0.83, "LDA": -0.85, "methods_agree_on_the_sign": "yes"}, "the wurtzite phase's d33 with its plane clamped, in pm/V": {"r²SCAN+rVV10": -3.7, "r²SCAN": -3.58, "PBEsol": -4.37, "LDA": -4.43, "methods_agree_on_the_sign": "yes"}, "the wurtzite phase's thickness coupling kt², in %": {"r²SCAN+rVV10": -8.2, "r²SCAN": -7.8, "PBEsol": -9.2, "LDA": -9.8, "methods_agree_on_the_sign": "yes"}, "the wurtzite phase's C33, in GPa": {"r²SCAN+rVV10": 87, "r²SCAN": 84, "PBEsol": 86, "LDA": 91, "methods_agree_on_the_sign": "yes"}}, "r²SCAN+rVV10_structure_of_the_wurtzite_phase": {"cell_A": [[9.254, 0.0, 0.0], [0.0, 10.686, 0.0], [0.0, 0.0, 10.237]], "fractional_positions": {"Al": "0.0014 0.0005 0.9996; 0.1645 0.2482 0.9991; 0.9990 0.1639 0.2488; 0.1628 0.4113 0.2478; 0.9959 0.0002 0.4997; 0.1606 0.2501 0.4985; 0.9985 0.1664 0.7495; 0.1624 0.4120 0.7525; 0.0038 0.5018 0.9966; 0.1614 0.7527 0.0022; 0.0018 0.6706 0.2491; 0.1619 0.9216 0.2472; 0.9971 0.5003 0.5045; 0.1590 0.7540 0.4992; 0.9978 0.6672 0.7495; 0.1603 0.9196 0.7529; 0.3304 0.9996 0.9998; 0.4995 0.2503 0.0035; 0.3308 0.1700 0.2464; 0.5040 0.4076 0.2484; 0.5038 0.2468 0.4955; 0.3307 0.1631 0.7520; 0.3304 0.4942 0.0088; 0.5000 0.7508 0.9985; 0.5010 0.9230 0.2520; 0.5054 0.7530 0.5053; 0.5010 0.9190 0.7503; 0.8340 0.2513 0.9957; 0.6691 0.1635 0.2536; 0.6719 0.9985 0.5003; 0.8338 0.2491 0.5040; 0.6680 0.1647 0.7457; 0.8373 0.4172 0.7511; 0.6667 0.5006 0.9981; 0.8390 0.7494 0.9965; 0.8380 0.9182 0.2526; 0.6720 0.4997 0.5068; 0.8351 0.7494 0.5043; 0.6722 0.6701 0.7505; 0.8373 0.9160 0.7472", "Sc": "0.3315 0.0019 0.4980; 0.5022 0.4087 0.7525; 0.3309 0.6700 0.2414; 0.3317 0.4966 0.4905; 0.3292 0.6704 0.7541; 0.6684 0.0010 0.9990; 0.8379 0.4144 0.2503; 0.6686 0.6711 0.2507", "N": "0.9986 0.0026 0.1851; 0.1619 0.2473 0.1844; 0.9967 0.1648 0.4367; 0.1470 0.4105 0.4307; 0.9988 0.0034 0.6856; 0.1650 0.2473 0.6871; 0.9993 0.1659 0.9352; 0.1665 0.4135 0.9384; 0.0137 0.5091 0.1800; 0.1538 0.7614 0.1836; 0.9978 0.6642 0.4368; 0.1518 0.9148 0.4304; 0.0022 0.5005 0.6908; 0.1513 0.7592 0.6834; 0.0025 0.6656 0.9339; 0.1654 0.9174 0.9389; 0.3319 0.0029 0.1902; 0.5031 0.2424 0.1884; 0.3307 0.1822 0.4299; 0.5189 0.4103 0.4344; 0.3296 0.9971 0.6996; 0.4978 0.2317 0.6785; 0.3332 0.1673 0.9397; 0.4976 0.4168 0.9525; 0.3339 0.4825 0.1953; 0.5021 0.7671 0.1782; 0.3331 0.6823 0.4470; 0.5127 0.9136 0.4356; 0.3226 0.4932 0.6894; 0.5118 0.7563 0.6885; 0.3300 0.6630 0.9614; 0.4885 0.9123 0.9328; 0.6701 0.9996 0.2006; 0.8329 0.2372 0.1803; 0.6709 0.1643 0.4396; 0.8341 0.4153 0.4527; 0.6701 0.9987 0.6895; 0.8336 0.2507 0.6896; 0.6649 0.1803 0.9290; 0.8360 0.4188 0.9392; 0.6584 0.4954 0.1797; 0.8458 0.7576 0.1809; 0.6686 0.6652 0.4527; 0.8347 0.9136 0.4397; 0.6777 0.5056 0.6909; 0.8360 0.7512 0.6888; 0.6682 0.6681 0.9386; 0.8463 0.9116 0.9305"}}, "run_times": ["one phase's search with PET-MAD, and its r²SCAN+rVV10 relaxations in our DFT code (96 atoms): 142 s on 4 vCPUs (AMD EPYC).", "one phase's search with PET-MAD, and its r²SCAN+rVV10 relaxations in our DFT code (96 atoms): 111 s on 8 vCPUs (AMD EPYC).", "one phase's r²SCAN+rVV10 relaxations in our DFT code as a clamped film, with starts and steps from PET-MAD (96 atoms): 151 s on 4 vCPUs (AMD EPYC).", "r²SCAN+rVV10 relaxations and responses to fields and strains, for 1 phase, in our DFT code (96 atoms): 940 s on 8 vCPUs (AMD EPYC).", "the phases relaxed again in r²SCAN, in our DFT code, with steps from PET-MAD (96 atoms): 67 s on 4 vCPUs (AMD EPYC).", "r²SCAN relaxations and responses to fields and strains, for 1 phase, in our DFT code (96 atoms): 434 s on 8 vCPUs (AMD EPYC).", "the phases relaxed again in PBEsol, in our DFT code, with steps from PET-MAD (96 atoms): 63 s on 4 vCPUs (AMD EPYC).", "PBEsol relaxations and responses to fields and strains, for 1 phase, in our DFT code (96 atoms): 555 s on 8 vCPUs (AMD EPYC).", "the phases relaxed again in LDA, in our DFT code, with steps from PET-MAD (96 atoms): 59 s on 4 vCPUs (AMD EPYC).", "LDA relaxations and responses to fields and strains, for 1 phase, in our DFT code (96 atoms): 250 s on 8 vCPUs (AMD EPYC).", "HSE06 single points in our DFT code, with a search for lower electronic states (96 atoms): 12 s on one H200."]}